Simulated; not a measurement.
{"formula": "DyAs", "space_group": "Fm-3m", "property": "relaxed structure and ground state", "method": {"name": "vdW-DF2", "program": "VASP 6.6.1", "in_general": "The crystal is relaxed with density functional theory in VASP, a plane-wave PAW code, using vdW-DF2, a nonlocal van der Waals functional, with spin. DFT starts from a learned potential's guess (PET-MAD or PET-OMat) where that lies near the starting structure, and from the starting structure too where the guess goes far. A few collinear magnetic orders are tried wherever a moment survives, and the relaxation keeps the starting symmetry unless such an order lowers it. All this is at 0 K, for perfectly ordered crystals, without zero-point energy, spin–orbit coupling or a Hubbard U. VASP gives the energies, forces and stresses, and our own optimiser moves the atoms and the cell, with the stress corrected for the finite cutoff.", "caveats": ["Holding 4f in the core can leave false steps in formation energy against La and Lu, which keep it in the valence. We haven't measured them in vdW-DF2. A frozen 4f shell overstates the lanthanides' contraction. In our r²SCAN tests against measured cells, insulators' volumes were typically 2% too large with Pr or Nd and 1 to 2% too small with Dy to Tm, against 0.5% too large with Y, La or Lu.", "Our PAW files hold the 4f electrons of Dy in the core, as those of a trivalent ion, so its 4f moments and levels are left out unless a method treats that shell by name."]}, "notes": ["Dy is calculated as trivalent, with its 4f electrons held in the core, so their moment and levels are left out.", "Holding 4f in the core can leave false steps in formation energy against La and Lu, which keep it in the valence. We haven't measured them in vdW-DF2. A frozen 4f shell overstates the lanthanides' contraction. In our r²SCAN tests against measured cells, insulators' volumes were typically 2% too large with Pr or Nd and 1 to 2% too small with Dy to Tm, against 0.5% too large with Y, La or Lu."], "values": {"volume_Å3_per_atom": 26.45, "density_g_per_cm3": 7.45, "formation_energy_eV_per_atom": -1.509, "band_gap_eV": 0.0, "magnetic_order_without_4f_moments": "none"}, "structure": {"cell": {"a": 5.959}, "sites": [["Dy", "4a", 0, 0, 0], ["As", "4b", 0.5, 0.5, 0.5]], "relaxed_in": "vdW-DF2", "starting_structure": "a measured one from the Crystallography Open Database", "before_relaxation": {"space_group": "Fm-3m", "cell": {"a": 5.78}, "sites": [["Dy", "4a", 0, 0, 0], ["As", "4b", 0.5, 0.5, 0.5]]}}, "measured": ["Measured at an unlisted temperature: a = 5.780 Å (Wyckoff, Crystal Structures, volume 1, 1963; COD 9008623). The relaxed volume is 9.6% larger."], "notes_on_the_results": {"notes": ["Relaxed DyAs: space group Fm-3m, 2 atoms in the primitive cell, 26.45 Å³ per atom, 7.45 g/cm³", "Neighbours: Dy has 6 As at 2.98 Å [DyAs₆ octahedron]. As has 6 Dy at 2.98 Å.", "Formation energy: −1.509 eV per atom, from hcp Dy (space group P6_3/mmc) and grey As (space group R-3m).", "Magnetism: no moments. No lower state came from starting with parallel spins. Dy's 4f moment is left out, since its 4f electrons are held in the core.", "Band gap (vdW-DF2): none, as the valence and conduction bands overlap, by at least 0.55 eV. The density of states at the Fermi level, averaged over about 0.1 eV, is 0.09 per eV per atom."]}, "run_times": {"this_calculation": ["VASP, vdW-DF2 single point, 3 runs (2 atoms, light settings): from 9 s (9×9×9 k-mesh) to 24 s (9×9×9 k-mesh, spin-polarised) on 16 vCPUs, summing to 43 s.", "The learned potential PET-OMat, finite-difference Hessian to precondition DFT's relaxation, 2 runs (2 atoms): 9 to 11 s each on 4 vCPUs (Intel Xeon).", "VASP, vdW-DF2 relaxation, 2 runs (2 atoms, 3 steps): 29 s (1,024 k-points) and 55 s (13×13×13 k-mesh) on 16 vCPUs (AMD EPYC).", "VASP, vdW-DF2 single point with band energies (2 atoms, 1,024 k-points, bands at 322 k-points): 44 s on 16 vCPUs (Intel Xeon).", "Together these used 47 vCPU-minutes."]}}